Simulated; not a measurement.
{"formula": "Ba3InSe4Br", "space_group": "I4/mcm", "property": "point defect", "of": {"defect": "Sn on In's site"}, "method": {"name": "HSE06 supercell at one k-point, with the atoms held where r²SCAN+rVV10 left them after a search in PBEsol, and corrected for its size", "program": "VASP 6.6.1, with our DFT code for the band gap and the permittivities, and pydefect 0.10.1 for the correction"}, "notes": ["Charges from +1 to −1 were calculated, in a supercell of 54 atoms whose images lie 9.7 Å apart. There, at one mean-value k-point, away from Γ, VASP relaxed ten defect structures with PBEsol, and then, with r²SCAN+rVV10, the best at each charge that the defect held. A relaxation stops, often at its first step in the second functional, once it is predicted to gain under 4 meV more in the first or 8 meV in the second, and that gain is counted. One that runs out of steps may have up to 50 meV left. The size correction (after Kumagai and Oba) uses a static permittivity of 16 to 20 by axis.", "Only the nearest neighbours are listed, so longer bonds may be left out.", "The remaining notes are on the crystal's structure and ground state.", "The gap in r²SCAN+rVV10 is typically 20 to 30% too narrow, by our tests."], "caution": "Some of these results are doubtful; see the notes after them.", "values": {"host_band_gap_eV": 3.15, "stable_charges": [1, -1], "further_charges_may_be_stable": true, "transition_levels": [{"charges": "+1/-1", "above_valence_band_eV": 2.27, "below_conduction_band_eV": 0.88}]}, "structure": {"cell": {"a": 8.663, "c": 14.992}, "sites": [["Ba", "4a", 0, 0, 0.25], ["Ba", "8h", 0.1506, 0.6506, 0], ["In", "4b", 0, 0.5, 0.25], ["Se", "16l", 0.1614, 0.6614, 0.3578], ["Br", "4c", 0, 0, 0]], "relaxed_in": "r²SCAN+rVV10", "starting_structure": "a calculated one from the Open Quantum Materials Database"}, "ground_state": {"method": "r²SCAN+rVV10", "program": "our DFT code", "energy_above_hull_meV_per_atom": 0, "magnetic_order": "none"}, "notes_on_the_results": {"notes": ["VASP then ran HSE06 on three of the defect's structures and on the perfect cell, with the atoms held. Those are the states that were stable in r²SCAN or might become so, and the hybrid hasn't tested any other charge. The valence-band top is the perfect cell's highest level, moved by r²SCAN's step from its k-point to the true top, and the gap of 3.1 eV is HSE06's by our DFT code.", "As the Fermi level rises through the gap, the defect's charge goes from +1 to −1. (+1/−1) lies 2.27 eV above the valence-band top and 0.88 eV below the conduction-band bottom. It takes more than one electron at once, but there the charge 0 lies 0.02 eV higher, so near that a negative U isn't shown.", "Counting from the valence-band top, the study from r²SCAN+rVV10's energies, in the same gap, has (+1/0) at 2.18 eV; (0/−1) at 2.25 eV.", "At a charge of +1, it has 4 Se at 2.50 Å, where In had 4 Se at 2.55 Å. At a charge of −1, it has 4 Se at 2.73 to 2.78 Å, where In had 4 Se at 2.55 Å, and lies 0.3 Å off the site.", "HSE06 often makes so wide a gap too narrow, by a few tenths of an eV or, in the widest, by over 2 eV, so levels may lie further from one edge or both than is given, and one just inside the true gap may be missed."], "on_the_method": {"known_error": "Twenty donors' levels were 0.13 eV from measured ones on average, but the eight deeper than 0.1 eV were 0.3 off and the worst 1.2."}}, "run_times": {"this_property": ["Our DFT code, r²SCAN single point, 2 runs (18 atoms): 13 s (16 k-points) and 21 s (75 k-points) on 4 vCPUs (AMD EPYC).", "Our DFT code, r²SCAN single point with band energies (18 atoms, 16 k-points, bands at 37 k-points): 15 s on 16 vCPUs (AMD EPYC).", "Our DFT code, r²SCAN single point with band energies, 2 runs (18 atoms, 16 k-points): 19 s (bands at 6 k-points) and 26 s (bands at 13 k-points) on 4 vCPUs (AMD EPYC).", "Our DFT code, HSE06 single point with band energies (18 atoms, 16 k-points, bands at 2 k-points): 2.0 min on 16 vCPUs (Intel Xeon).", "Our DFT code, r²SCAN single point with band energies (18 atoms, 32 k-points, bands at 4 k-points): 9 s on 4 vCPUs (AMD EPYC).", "Our DFT code, r²SCAN DFPT Γ-point phonons, permittivity and Born charges with their ground state (18 atoms, 32 k-points, further k-points of its own for the field's response): 92 s on 16 vCPUs (Intel Xeon).", "pydefect, finite-size charge corrections, 11 runs: 2 to 3 s each on 4 vCPUs, summing to 29 s.", "Its runs, timed or not, include those on the perfect crystal, and the semilocal search for the defect's structures."]}}